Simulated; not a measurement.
{"formula": "LiRhF6", "space_group": "R-3", "property": "lattice thermal conductivity", "of": {"temperature_K": 600}, "method": {"name": "the phonons' Boltzmann equation with three-phonon, four-phonon and isotope scattering but none by spins, and wave-like tunnelling between branches, on forces from r²SCAN", "program": "The DFT code, phono3py 4.13 and FourPhonon 1.3, with our own scripts for the force constants", "known_error": "Our test against measurement left out runs that failed such a check."}, "notes": ["Wavevectors q are in the reciprocal axes of the conventional cell.", "The remaining notes are on the crystal's structure and ground state.", "r²SCAN can choose the wrong magnetic order, or give one to a crystal that really has none."], "caution": "Some of these results are doubtful; see the notes after them.", "structure": {"cell": {"a": 4.96, "c": 13.51}, "sites": [["Li", "3a", 0, 0, 0], ["Rh", "3b", 0, 0, 0.5], ["F", "18f", 0.0154, 0.3741, 0.2472]], "relaxed_in": "r²SCAN", "starting_structure": "a measured one from the Crystallography Open Database"}, "values": {"conductivity_W_per_m_K": null}, "ground_state": {"method": "r²SCAN", "program": "dft", "energy_above_hull_meV_per_atom": 0, "magnetic_order": "antiferromagnetic"}, "notes_on_the_results": {"notes": ["Those differ slightly, which adds to the error of any difference between the runs, and can by itself fail a check.", "The conductivity isn't settled, since the fitted force constants miss the cubic forces by 30.3%, where the limit is 25%. That is a failure of the fit, which in a magnet or a metal can come of the electrons changing their state as the atoms move.", "Its phonons' widths are on average 16.9% of their frequencies, counting none as over 100%, where we trust this perturbation theory only up to 8%. Without four-phonon scattering, whose calculated rates are unsure once they are so high, the mean width would be 10.2%. The solution itself came to 1.02 W/(m K), as a mean over directions. That and the figures below may be far off, and count as no values. In our tests, crystals that were too anharmonic mostly came out at 0.4 to 0.9 times their measured conductivities, but CuI at 4 times. The force constants were fitted to the forces in 80 randomly displaced supercells, with Born charges found by perturbation theory with PBEsol+U, on the crystal as relaxed in that, with a U of 3.5 eV on Rh.", "By direction, the solution came to 0.95 W/(m K) in the plane of a and b, and 1.16 along c.", "The forces are those of the antiferromagnetic state that was calculated, at 0 K. Its spins then have less symmetry than the crystal, so the fit averages the force constants over their domains, and misses the harmonic forces by 5.5%. Heat that the spins carry is left out, and so is their scattering of phonons. That scattering would lower the lattice's part, above all where the spins are disordered. In our test at 300 K, MnF₂, MnO and MnTe, and NiO and Fe₂O₃ with a U, came out at 0.7 to 1.4 times their measured conductivities, but Cr₂O₃ at 3.4 times.", "The heat capacity is 3.26 MJ/(m³ K). In displacements as large as classical thermal motion's, the cubic forces are 26% of the harmonic ones. The strongest bonds set that figure, which says little of a loosely held atom. Over all the modes, most of which carry little heat, the phonons' widths are on average 16.9% of their frequencies, and would be 10.2% without four-phonon scattering. Four-phonon collisions make 27% of the scattering of those that carry the heat.", "Half of the heat is carried by phonons below 58 cm⁻¹, and nine tenths below 458, in a spectrum that reaches 708 and whose widest gap runs from 517 to 600. Half is carried by free paths of over 2.4 nm, in modes that hold 2.1% of the heat capacity. Half is carried by phonons that are faster than 1.9 km/s, and half by those that live longer than 1.2 ps. These medians follow whichever modes still carry the heat, so more scattering can raise them.", "By frequency, in steps of 100 cm⁻¹ from zero, the shares of the heat are 79, 3, 6, 1, 4, 0 and 6%. By branch, counted from the lowest at each wavevector, the first 6 carry 31, 24, 23, 1, 1 and 3%, and the other 18 together 17%.", "These are the 8 modes with the largest shares of the heat on this mesh of 1,089 wavevectors, each with its number of equivalent wavevectors, its frequency, speed and lifetime, and their joint share: branch 3 at q = (1/11, 0, 0), ×6, 24 cm⁻¹, 3.6 km/s, 3.4 ps, 3.0%; branch 2 at q = (1/11, 0, 0), ×6, 16 cm⁻¹, 2.7 km/s, 5.8 ps, 2.8%; branch 1 at q = (0, 1/11, 1/3), ×6, 21 cm⁻¹, 2.2 km/s, 7.7 ps, 2.4%; branch 3 at q = (0, 0, 1/3), ×2, 32 cm⁻¹, 3.9 km/s, 4.7 ps, 2.1%; branch 1 at q = (1/11, 0, 0), ×6, 15 cm⁻¹, 2.3 km/s, 5.8 ps, 2.1%; branch 1 at q = (1/11, 0, 1/3), ×6, 22 cm⁻¹, 1.9 km/s, 8.2 ps, 2.0%; branch 3 at q = (1/11, 0, 1/3), ×6, 40 cm⁻¹, 3.5 km/s, 2.1 ps, 1.8%; branch 2 at q = (0, 1/11, 1/3), ×6, 24 cm⁻¹, 2.4 km/s, 3.4 ps, 1.3%. The modes nearest Γ also stand for the longer waves that the mesh misses, so their shares, and those of the lowest frequencies, depend on the mesh. The four-phonon rates are sampled at random, so the lifetime and share of a mode that is scattered mostly that way can be far off.", "It would be 31% higher without four-phonon scattering, the same with one isotope of each element, and the same by relaxation times, which treat every collision as resisting the flow. Tunnelling between modes gives 43% of it, or 0.44 W/(m K), which is left out of the shares of the heat above. Our own correction for the longest sound waves, which phono3py's mesh samples poorly, gives 5% of the conductivity. In grains of 100 nm, whose walls scatter every phonon, it is 0.99 W/(m K), or 97% as much. That includes 0.44 W/(m K) of tunnelling, which was calculated again with the walls' scattering added to the modes' widths. Of the heat in those grains, tunnelling aside, half is carried below 59 cm⁻¹ and nine tenths below 464, and the lowest three branches carry 78%. With tunnelling, the conductivity within such a grain is 0.92 W/(m K) along a, 0.92 along b and 1.12 along c. Tunnelling isn't calculated again for the mean values without four-phonon scattering and with one isotope of each element, but is held at 0.44 W/(m K).", "By the fitted force constants, the lowest optical mode at Γ is 110 cm⁻¹, with 100% of its kinetic energy on F; and the lowest mode of the waves that double the cell, at q = (0, 1/2, 1), is 65 cm⁻¹, moving the atoms mostly perpendicular to c, with 50% of its kinetic energy on Rh and 47% on F. A mode can be low because its atoms are heavy, so these shares needn't show which atom is held most loosely.", "At 600 K its phonons are strongly damped. Heat then also shifts their frequencies, which is left out, and can change the value by a third or more.", "A separate calculation of its harmonic spectrum, by frozen waves, found no imaginary mode at its own wavevectors.", "The remaining notes are on the crystal's structure and ground state.", "In its magnetic order, a distortion strains the crystal by up to 0.8% and shifts atoms by up to 0.02 Å, which is averaged out in the structure that is given.", "Without a U, the gap in r²SCAN of a compound with moments on an open d shell can be several times too narrow.", "The ground state leaves out spin–orbit coupling, which is strong on Rh, and can change or remove the moments, and with them the order and any gap."]}, "run_times": {"this_property": ["Drawing of randomly displaced supercells: 2 s on 4 vCPUs (AMD EPYC).", "r²SCAN single point, 2 runs (spin-polarised): 13 min (64 atoms, 24 k-points) and 14 min (80 atoms, 3×3×3 k-mesh) on 32 vCPUs.", "r²SCAN single point, 5 runs (spin-polarised): from 3.2 min (48 atoms, 36 k-points) to 29 min (80 atoms, 48 k-points) on 16 vCPUs (AMD EPYC), summing to 57 min.", "r²SCAN single point, 81 runs (spin-polarised): from 55 s (48 atoms, 30 k-points) to 5.7 min (48 atoms, 80 k-points) on 16 vCPUs (AMD EPYC), summing to 3.6 h.", "r²SCAN single point, with its SCF unconverged (64 atoms, 24 k-points, spin-polarised): 9.5 min on 16 vCPUs (AMD EPYC).", "PBEsol+U single point, 4 runs (16 atoms, spin-polarised): from 10 s (24 k-points, light settings) to 23 s (60 k-points) on 4 vCPUs (AMD EPYC), summing to 62 s.", "PBEsol+U single point (16 atoms, 192 k-points, spin-polarised): 14 s on 16 vCPUs (AMD EPYC).", "PBEsol+U search for the lowest filling of the orbitals, 2 runs (16 atoms, 18 k-points, spin-polarised, light settings): 5 to 43 s each on 4 vCPUs (AMD EPYC).", "PBEsol+U relaxation (16 atoms, 96 k-points, spin-polarised, 8 steps): 20 s on 16 vCPUs (AMD EPYC).", "PBEsol+U single point with band energies, 2 runs (16 atoms, 192 k-points, spin-polarised): 20 s (bands at 52 k-points) and 22 s (bands at 305 k-points) on 16 vCPUs (AMD EPYC).", "PBEsol+U DFPT permittivity and Born charges with their ground state (16 atoms, 192 k-points, further k-points of its own for the field's response, spin-polarised): 3.8 min on 16 vCPUs (AMD EPYC).", "phono3py and FourPhonon, phonon Boltzmann transport with three-phonon scattering and randomly sampled four-phonon processes, after a fit of force constants to given forces (8 atoms, 1,089 three-phonon q-points): 3.1 min on 16 vCPUs (AMD EPYC).", "Together these used 91 vCPU-hours."]}}